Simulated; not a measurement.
{"formula": "HfZr4C5", "space_group": "I4/mmm", "property": "surface energy and work function", "of": {"face": "(1 0 1)", "terminations": ["half a plane of C, with Zr at 0.33 Å, C at 0.66 Å, Zr at 0.98 Å, C at 1.31 Å, Zr at 1.64 Å, C at 1.98 Å and Hf at 2.30 Å beneath it as cut", "half a plane of C, with Zr at 0.33 Å, C at 0.66 Å and Hf at 0.99 Å beneath it as cut"]}, "method": {"name": "r²SCAN on a slab", "program": "dft", "known_error": "In our r²SCAN tests, work functions were 0.2 eV too low on average and up to 0.7 (37 faces of 16 crystals), and five elements' mean surface energies within 21% of measurement; compounds' are untested."}, "notes": ["The surface stress is rough: in our test on one face of a metal, it went from 0.8 to 1.9 N/m with the mesh and the thickness.", "The cut leaves half of one plane on each side, and a face that ends in a whole plane can have very different values.", "The cut breaks 22.8 Zr–C (2.35 to 2.36 Å) and 5.1 Hf–C (2.35 Å) bonds per nm², for the two new faces together.", "The slab's two sides differ, so its energy and stress are their means, and any pair of numbers is in the order of the terminations.", "The slab is bare and stoichiometric. A learned potential (PET-OMat) chose its cut and starting positions, from which r²SCAN relaxed it, with its middle held. A reconstruction may have been missed, and no other thickness was tried.", "The values leave out spin–orbit coupling."], "structure": {"cell": {"a": 3.321, "c": 23.494}, "sites": [["Hf", "2a", 0, 0, 0], ["Zr", "4e", 0, 0, 0.1998], ["Zr", "4e", 0, 0, 0.4006], ["C", "2b", 0, 0, 0.5], ["C", "4e", 0, 0, 0.099], ["C", "4e", 0, 0, 0.3002]], "relaxed_in": "r²SCAN", "starting_structure": "a calculated one from the Alexandria database", "slab": {"atoms": 80, "thickness_A": 13.2, "surface_cell": {"a": 6.64, "b": 11.98, "gamma": 98.0}}}, "values": {"mean_surface_energy_J_per_m2": 3.62, "work_function_eV": [3.54, 3.65], "mean_tensile_surface_stress_averaged_over_directions_N_per_m": 0.3, "outer_atoms_move_out_from_slab_middle_A": [{"C": -0.17}, {"C": -0.16}]}, "ground_state": {"method": "r²SCAN", "program": "dft", "energy_above_hull_meV_per_atom": 3, "magnetic_order": "none"}, "notes_on_the_results": {"notes": ["Another cut of this face gives 3.8 J/m², as the mean of its two sides.", "Another cut of this face gives 3.6 J/m², as the mean of its two sides.", "Another cut of this face gives 3.63 J/m²."]}, "run_times": {"this_property": ["The learned potential PET-OMat, first guess at the structure, which DFT may not use (10 atoms): 7 s on 4 vCPUs (Intel Xeon).", "The learned potential PET-OMat, screening and relaxations of candidate slabs, 3 runs (at most 112 atoms): from 24 s (1 face) to 3.5 min (14 faces) on 16 vCPUs, summing to 4.8 min.", "r²SCAN relaxation in a fixed cell (10 atoms, 121 k-points, cell with vacuum, 4 steps): 7 s on 4 vCPUs (AMD EPYC 9R45).", "r²SCAN single point, 3 runs (10 atoms): from 20 s (289 k-points, cell with vacuum) to 1.8 min (1,680 k-points) on 4 vCPUs (Intel Xeon), summing to 3.0 min.", "r²SCAN relaxation in a fixed cell, 5 runs (cell with vacuum): from 48 s (50 atoms, 32 k-points, 4 steps) to 7.3 min (80 atoms, 24 k-points, 6 steps) on 16 vCPUs (Intel Xeon), summing to 16 min.", "r²SCAN single point, 7 runs: from 48 s (10 atoms, 1,700 k-points) to 6.0 min (80 atoms, 45 k-points, cell with vacuum) on 16 vCPUs (Intel Xeon), summing to 20 min.", "Together these used 11 vCPU-hours.", "These runs were for 6 cuts of its faces together."]}}